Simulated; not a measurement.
{"material": "Au(001) on Zr-ended CaZrO₃(010) (orthorhombic perovskite structure)", "family": "metal films on oxides and halides", "design": {"metal": "Au(001)", "substrate": "CaZrO3(010):Zr"}, "interface": "Au(001) on Zr-ended CaZrO₃(010) (orthorhombic perovskite structure)", "metal_structure": "fcc", "model": "A clean film on a clean face, at 0 K. It is strained to a common cell with at least six of its atoms to a layer, and never to a smaller one or a multiple of that, even where the two lattices match, so it usually meets the face at many different sites. The work of adhesion is the work to part them, or twice the metal's surface energy if that is less. The contact angle follows from it by the Young–Dupré equation.", "method": "r²SCAN+rVV10 with PAW at 450 eV, in the DFT code. The learned potential PET-MAD searched for the face's reconstruction and the film's placing, and DFT relaxed the lowest that it found, with the ceramic's lower half held and the film's outer layers rigid. There is no dipole correction. Each material's crystal and surface energy, and an insulator's band edges, were calculated once beforehand, and aren't among this design's timed runs.", "check_against_measurements": {"summary": "The work of adhesion was compared with published wetting, mostly read at second hand (Harding 1970, Ogino 1973, Li 1992, Gladkikh 2015, and others). Nearly all is of liquid drops, whose works were divided by 0.78, the median ratio of the liquids' measured tensions to the calculated surface energies. On 46 pairs, changes were 0.73 J/m² off, against 0.84 for predicting none, but changes of substrate alone were no better than predicting none, and Fe, Co and Ni on silica came out about 1 J/m² too low. So the least change is supported only for a change of metal. A single contact angle, fitted to all pairs, does better, at 0.60. Pairs that reacted in the laboratory were left out, though some are allowed here, such as Ti on MgO. The angle was not scored, and the height and the barrier are unchecked. Three pairs that were found later, on Y₂O₃ and BaTiO₃, were missed by 0.4 to 0.6 J/m², and leave those figures nearly as they are. Only 16 of the listed crystals were compared, so the rest are unchecked, as are films of Sb, Bi and compounds.", "properties": {"work of adhesion": {"bar": "missed, with an error in a change of 0.73 J/m² where at most 0.45 was allowed, and 73% of signs right where 80% were needed", "least_change_taken_as_resolved": "0.8 J/m²"}}, "failed": {"a work of adhesion's change between two substrates": "an error in a change of 0.68 J/m², against a bar of 0.45 and 0.60 for predicting no change"}}, "warnings": ["This face's ending names its highest atoms, or an ionic crystal's highest cation, which needn't make up its whole outer plane."], "work_of_adhesion_J_per_m2": 1.01, "work_to_part_J_per_m2": 1.01, "work_to_part_before_sides_relax_J_per_m2": 1.18, "work_to_part_by_PET_MAD_J_per_m2": 0.59, "given_back_as_sides_relax_J_per_m2": {"film": 0.04, "ceramic": 0.13}, "contact_angle_degrees": 106, "metal_surface_energy_J_per_m2": 1.39, "ceramic_surface_energy_mean_of_both_faces_J_per_m2": 1.48, "first_layer_above_highest_ceramic_atom_angstrom": 2.19, "first_layer_to_nearest_ceramic_atom": {"Au–Ca": {"least_angstrom": 4.55, "mean_angstrom": 4.89, "film_atoms": 15, "film_atoms_near_the_least": 8, "near_means_within_angstrom": 0.35}, "Au–O": {"least_angstrom": 2.26, "mean_angstrom": 2.9, "film_atoms": 15, "film_atoms_near_the_least": 5, "near_means_within_angstrom": 0.35}, "Au–Zr": {"least_angstrom": 2.88, "mean_angstrom": 3.15, "film_atoms": 15, "film_atoms_near_the_least": 12, "near_means_within_angstrom": 0.35}}, "in_the_top_angstrom_of_a_cell_of_the_bare_face": "4 O and 2 Zr", "area_angstrom2": 128.1, "film_principal_strains": [0.058, -0.0397], "angle_as_laid_between_film_shortest_in_plane_bond_and_face_shortest_repeat_degrees": 14.5, "k_mesh": [3, 3, 1], "electron_barrier_with_HSE06_edges_eV": 2.85, "ceramic_HSE06_gap_on_its_mesh_eV": 5.66, "barrier_range_over_the_middle_atoms_eV": 0.1, "barrier_definition": "The bulk's HSE06 conduction edge, lined up on the electrostatic potential at the slab's middle atoms, less the slab's r²SCAN+rVV10 Fermi level. The range is the span of those atoms' line-ups. That span is between single sites of a thin, relaxed slab, and isn't the mean's error. In 173 test designs the innermost atoms alone moved the mean by at most about 0.25 eV.", "bulk_HSE06_and_r2SCAN_edges_seconds_on_16_CPUs": 69, "crystals": ["CaZrO₃ is indexed in Pnma, with a = 5.755 Å, b = 7.991 Å, c = 5.565 Å, as DFT relaxed it. It started from the Crystallography Open Database's entry 1532747, which PET-MAD relaxed first."], "structure_relaxed_by_PET_MAD": {"cell_angstrom": [[0.0, 11.511, 0.0], [-11.13, -5.755, 0.0], [0.0, 0.0, 33.878]], "elements": ["Ca", "Ca", "Ca", "Ca", "Ca", "Ca", "Ca", "Ca", "O", "O", "O", "O", "O", "O", "O", "O", "O", "O", "O", "O", "O", "O", "O", "O", "Zr", "Zr", "Zr", "Zr", "Zr", "Zr", "Zr", "Zr", "O", "O", "O", "O", "O", "O", "O", "O", "Ca", "Ca", "Ca", "Ca", "Ca", "Ca", "Ca", "Ca", "O", "O", "O", "O", "O", "O", "O", "O", "O", "O", "O", "O", "O", "O", "O", "O", "Zr", "Zr", "Zr", "Zr", "Zr", "Zr", "Zr", "Zr", "O", "O", "O", "O", "O", "O", "O", "O", "Ca", "Ca", "Ca", "Ca", "Ca", "Ca", "Ca", "Ca", "O", "O", "O", "O", "O", "O", "O", "O", "O", "O", "O", "O", "O", "O", "O", "O", "Zr", "Zr", "Zr", "Zr", "Zr", "Zr", "Zr", "Zr", "O", "O", "O", "O", "O", "O", "O", "O", "Ca", "Ca", "Ca", "Ca", "Ca", "Ca", "Ca", "Ca", "O", "O", "O", "O", "O", "O", "O", "O", "O", "O", "O", "O", "O", "O", "O", "O", "Zr", "Zr", "Zr", "Zr", "Zr", "Zr", "Zr", "Zr", "O", "O", "O", "O", "O", "O", "O", "O", "Au", "Au", "Au", "Au", "Au", "Au", "Au", "Au", "Au", "Au", "Au", "Au", "Au", "Au", "Au", "Au", "Au", "Au", "Au", "Au", "Au", "Au", "Au", "Au", "Au", "Au", "Au", "Au", "Au", "Au", "Au", "Au", "Au", "Au", "Au", "Au", "Au", "Au", "Au", "Au", "Au", "Au", "Au", "Au", "Au", "Au", "Au", "Au", "Au", "Au", "Au", "Au", "Au", "Au", "Au", "Au", "Au", "Au", "Au", "Au"], "positions_angstrom": [[-2.648, 0.357, 5.663], [-2.648, 6.112, 5.663], [-8.213, 6.112, 5.663], [-8.213, 0.357, 5.663], [-5.7, 3.235, 5.663], [-5.7, -2.521, 5.663], [-0.135, 3.235, 5.663], [-0.135, 8.99, 5.663], [-2.242, 2.582, 5.5], [-2.242, 8.337, 5.5], [-7.806, -3.173, 5.5], [-7.806, 2.582, 5.5], [-0.542, 5.46, 5.5], [-0.542, 11.215, 5.5], [-6.106, -0.296, 5.5], [-6.106, 5.46, 5.5], [-3.823, 4.65, 7.01], [-3.823, -1.105, 7.01], [-9.388, -1.105, 7.01], [-9.388, 4.65, 7.01], [-4.525, 1.773, 7.01], [-4.525, 7.528, 7.01], [-10.09, -3.982, 7.01], [-10.09, 1.773, 7.01], [-2.801, 2.894, 7.43], [-2.801, 8.65, 7.43], [-8.366, -2.861, 7.43], [-8.366, 2.894, 7.43], [-5.546, 0.017, 7.43], [-5.546, 5.772, 7.43], [-11.111, -5.738, 7.43], [-11.111, 0.017, 7.43], [-1.744, 1.076, 7.862], [-1.744, 6.832, 7.862], [-7.308, 6.832, 7.862], [-7.308, 1.076, 7.862], [-1.04, 3.954, 7.862], [-1.04, 9.709, 7.862], [-6.604, -1.801, 7.862], [-6.604, 3.954, 7.862], [-2.714, 5.451, 9.476], [-2.714, -0.304, 9.476], [-8.279, -0.304, 9.476], [-8.279, 5.451, 9.476], [-0.068, 2.574, 9.476], [-0.068, 8.329, 9.476], [-5.633, 8.329, 9.476], [-5.633, 2.574, 9.476], [-3.382, 3.121, 9.471], [-3.382, 8.876, 9.471], [-8.947, -2.634, 9.471], [-8.947, 3.121, 9.471], [-4.966, 0.243, 9.471], [-4.966, 5.999, 9.471], [-10.53, 5.999, 9.471], [-10.53, 0.243, 9.471], [-1.097, 4.028, 11.0], [-1.097, 9.783, 11.0], [-6.661, -1.727, 11.0], [-6.661, 4.028, 11.0], [-1.686, 1.15, 11.0], [-1.686, 6.906, 11.0], [-7.251, 6.906, 11.0], [-7.251, 1.15, 11.0], [-5.561, -0.002, 11.458], [-5.561, 5.753, 11.458], [-11.126, 5.753, 11.458], [-11.126, -0.002, 11.458], [-2.786, 2.876, 11.458], [-2.786, 8.631, 11.458], [-8.351, -2.88, 11.458], [-8.351, 2.876, 11.458], [-4.469, 1.729, 11.929], [-4.469, 7.484, 11.929], [-10.034, -4.026, 11.929], [-10.034, 1.729, 11.929], [-3.878, 4.607, 11.929], [-3.878, -1.148, 11.929], [-9.443, -1.148, 11.929], [-9.443, 4.607, 11.929], [-2.862, 0.292, 13.498], [-2.858, 6.048, 13.497], [-8.427, 6.053, 13.507], [-8.432, 0.297, 13.503], [-5.488, 3.174, 13.496], [-5.492, -2.585, 13.5], [-11.043, -2.579, 13.505], [-11.047, 3.17, 13.506], [-2.165, 2.625, 13.457], [-2.166, 8.375, 13.457], [-7.752, -3.12, 13.466], [-7.75, 2.634, 13.472], [-0.595, 5.513, 13.473], [-0.602, -0.249, 13.468], [-6.18, -0.255, 13.454], [-6.176, 5.501, 13.459], [-3.907, 4.56, 14.986], [-3.9, -1.195, 14.997], [-9.459, -1.181, 15.005], [-9.46, 4.57, 15.01], [-4.44, 1.685, 14.982], [-4.436, 7.434, 14.976], [-10.017, -4.064, 15.012], [-10.018, 1.693, 15.024], [-2.765, 2.88, 15.457], [-2.766, 8.627, 15.462], [-8.337, -2.873, 15.475], [-8.335, 2.878, 15.476], [-5.581, 0.002, 15.456], [-5.574, 5.762, 15.464], [-0.016, -0.003, 15.469], [-0.012, 5.75, 15.483], [-1.702, 1.113, 15.919], [-1.699, 6.862, 15.924], [-7.286, 6.865, 15.882], [-7.287, 1.111, 15.894], [-1.057, 3.981, 15.895], [-1.063, 9.736, 15.895], [-6.637, -1.771, 15.906], [-6.65, 4.0, 15.926], [-2.716, 5.509, 17.606], [-2.731, -0.28, 17.567], [-8.251, -0.255, 17.575], [-8.24, 5.497, 17.537], [-0.104, 2.603, 17.575], [-0.104, 8.356, 17.57], [-5.635, 8.396, 17.6], [-5.626, 2.622, 17.58], [-3.337, 3.114, 17.458], [-3.329, 8.81, 17.468], [-8.954, -2.628, 17.497], [-8.952, 3.116, 17.517], [-5.014, 0.216, 17.445], [-5.012, 5.997, 17.472], [-10.53, 5.956, 17.502], [-10.542, 0.21, 17.526], [-1.175, 4.162, 18.977], [-1.19, 9.915, 18.94], [-6.786, -1.57, 18.971], [-6.782, 4.198, 18.953], [-1.612, 1.278, 18.969], [-1.567, 7.05, 19.001], [-7.176, 7.057, 18.936], [-7.158, 1.305, 18.943], [-5.506, -0.017, 19.428], [-5.521, 5.759, 19.452], [-11.121, 5.735, 19.431], [-11.089, -0.034, 19.483], [-2.861, 2.855, 19.429], [-2.838, 8.625, 19.462], [-8.406, -2.907, 19.449], [-8.358, 2.865, 19.449], [-4.534, 1.814, 19.62], [-4.534, 7.577, 19.712], [-10.099, -3.969, 19.749], [-9.999, 1.735, 19.837], [-3.849, 4.693, 19.645], [-3.832, -1.077, 19.595], [-9.398, -1.098, 19.9], [-9.468, 4.618, 19.905], [-9.282, 13.21, 22.129], [-8.385, 10.517, 22.054], [-7.64, 7.829, 22.234], [-6.92, 16.691, 22.192], [-12.336, 12.455, 22.212], [-11.686, 9.793, 22.228], [-10.899, 7.142, 22.161], [-10.184, 15.919, 22.095], [-15.201, 11.657, 22.318], [-14.486, 8.969, 22.355], [-13.743, 6.306, 22.222], [-13.04, 3.614, 22.208], [-6.394, 13.971, 22.18], [-16.709, 5.559, 22.322], [-15.94, 2.873, 22.226], [-8.239, 14.97, 24.188], [-7.554, 12.268, 24.225], [-6.743, 9.589, 24.276], [-5.93, 6.89, 24.317], [-11.101, 14.167, 24.22], [-10.389, 11.473, 24.189], [-9.647, 8.817, 24.158], [-8.939, 6.127, 24.174], [-14.102, 13.418, 24.293], [-13.356, 10.728, 24.337], [-12.589, 8.006, 24.301], [-11.822, 5.332, 24.229], [-16.395, 9.921, 24.292], [-15.625, 7.26, 24.302], [-14.839, 4.583, 24.279], [-9.293, 13.21, 26.328], [-8.551, 10.524, 26.328], [-7.809, 7.838, 26.328], [-7.067, 16.663, 26.328], [-12.261, 12.443, 26.328], [-11.519, 9.757, 26.328], [-10.777, 7.071, 26.328], [-10.035, 15.896, 26.328], [-15.229, 11.675, 26.328], [-14.487, 8.99, 26.328], [-13.745, 6.304, 26.328], [-13.003, 3.618, 26.328], [-6.325, 13.977, 26.328], [-16.713, 5.536, 26.328], [-15.971, 2.85, 26.328], [-8.18, 14.937, 28.378], [-7.438, 12.251, 28.378], [-6.696, 9.565, 28.378], [-5.954, 6.879, 28.378], [-11.148, 14.169, 28.378], [-10.406, 11.484, 28.378], [-9.664, 8.798, 28.378], [-8.922, 6.112, 28.378], [-14.116, 13.402, 28.378], [-13.374, 10.716, 28.378], [-12.632, 8.03, 28.378], [-11.89, 5.344, 28.378], [-16.342, 9.949, 28.378], [-15.6, 7.263, 28.378], [-14.858, 4.577, 28.378]]}, "structure_relaxed_by_DFT": {"cell_angstrom": [[0.0, 11.511, 0.0], [-11.13, -5.755, 0.0], [0.0, 0.0, 33.878]], "elements": ["Ca", "Ca", "Ca", "Ca", "Ca", "Ca", "Ca", "Ca", "O", "O", "O", "O", "O", "O", "O", "O", "O", "O", "O", "O", "O", "O", "O", "O", "Zr", "Zr", "Zr", "Zr", "Zr", "Zr", "Zr", "Zr", "O", "O", "O", "O", "O", "O", "O", "O", "Ca", "Ca", "Ca", "Ca", "Ca", "Ca", "Ca", "Ca", "O", "O", "O", "O", "O", "O", "O", "O", "O", "O", "O", "O", "O", "O", "O", "O", "Zr", "Zr", "Zr", "Zr", "Zr", "Zr", "Zr", "Zr", "O", "O", "O", "O", "O", "O", "O", "O", "Ca", "Ca", "Ca", "Ca", "Ca", "Ca", "Ca", "Ca", "O", "O", "O", "O", "O", "O", "O", "O", "O", "O", "O", "O", "O", "O", "O", "O", "Zr", "Zr", "Zr", "Zr", "Zr", "Zr", "Zr", "Zr", "O", "O", "O", "O", "O", "O", "O", "O", "Ca", "Ca", "Ca", "Ca", "Ca", "Ca", "Ca", "Ca", "O", "O", "O", "O", "O", "O", "O", "O", "O", "O", "O", "O", "O", "O", "O", "O", "Zr", "Zr", "Zr", "Zr", "Zr", "Zr", "Zr", "Zr", "O", "O", "O", "O", "O", "O", "O", "O", "Au", "Au", "Au", "Au", "Au", "Au", "Au", "Au", "Au", "Au", "Au", "Au", "Au", "Au", "Au", "Au", "Au", "Au", "Au", "Au", "Au", "Au", "Au", "Au", "Au", "Au", "Au", "Au", "Au", "Au", "Au", "Au", "Au", "Au", "Au", "Au", "Au", "Au", "Au", "Au", "Au", "Au", "Au", "Au", "Au", "Au", "Au", "Au", "Au", "Au", "Au", "Au", "Au", "Au", "Au", "Au", "Au", "Au", "Au", "Au"], "positions_angstrom": [[-2.648, 0.357, 5.663], [-2.648, 6.112, 5.663], [-8.213, 6.112, 5.663], [-8.213, 0.357, 5.663], [-5.7, 3.235, 5.663], [-5.7, -2.521, 5.663], [-0.135, 3.235, 5.663], [-0.135, 8.99, 5.663], [-2.242, 2.582, 5.5], [-2.242, 8.337, 5.5], [-7.806, -3.173, 5.5], [-7.806, 2.582, 5.5], [-0.542, 5.46, 5.5], [-0.542, 11.215, 5.5], [-6.106, -0.296, 5.5], [-6.106, 5.46, 5.5], [-3.823, 4.65, 7.01], [-3.823, -1.105, 7.01], [-9.388, -1.105, 7.01], [-9.388, 4.65, 7.01], [-4.525, 1.773, 7.01], [-4.525, 7.528, 7.01], [-10.09, -3.982, 7.01], [-10.09, 1.773, 7.01], [-2.801, 2.894, 7.43], [-2.801, 8.65, 7.43], [-8.366, -2.861, 7.43], [-8.366, 2.894, 7.43], [-5.546, 0.017, 7.43], [-5.546, 5.772, 7.43], [-11.111, -5.738, 7.43], [-11.111, 0.017, 7.43], [-1.744, 1.076, 7.862], [-1.744, 6.832, 7.862], [-7.308, 6.832, 7.862], [-7.308, 1.076, 7.862], [-1.04, 3.954, 7.862], [-1.04, 9.709, 7.862], [-6.604, -1.801, 7.862], [-6.604, 3.954, 7.862], [-2.714, 5.451, 9.476], [-2.714, -0.304, 9.476], [-8.279, -0.304, 9.476], [-8.279, 5.451, 9.476], [-0.068, 2.574, 9.476], [-0.068, 8.329, 9.476], [-5.633, 8.329, 9.476], [-5.633, 2.574, 9.476], [-3.382, 3.121, 9.471], [-3.382, 8.876, 9.471], [-8.947, -2.634, 9.471], [-8.947, 3.121, 9.471], [-4.966, 0.243, 9.471], [-4.966, 5.999, 9.471], [-10.53, 5.999, 9.471], [-10.53, 0.243, 9.471], [-1.097, 4.028, 11.0], [-1.097, 9.783, 11.0], [-6.661, -1.727, 11.0], [-6.661, 4.028, 11.0], [-1.686, 1.15, 11.0], [-1.686, 6.906, 11.0], [-7.251, 6.906, 11.0], [-7.251, 1.15, 11.0], [-5.561, -0.002, 11.458], [-5.561, 5.753, 11.458], [-11.126, 5.753, 11.458], [-11.126, -0.002, 11.458], [-2.786, 2.876, 11.458], [-2.786, 8.631, 11.458], [-8.351, -2.88, 11.458], [-8.351, 2.876, 11.458], [-4.469, 1.729, 11.929], [-4.469, 7.484, 11.929], [-10.034, -4.026, 11.929], [-10.034, 1.729, 11.929], [-3.878, 4.607, 11.929], [-3.878, -1.148, 11.929], [-9.443, -1.148, 11.929], [-9.443, 4.607, 11.929], [-2.869, 0.3, 13.468], [-2.865, 6.054, 13.461], [-8.434, 6.059, 13.472], [-8.436, 0.306, 13.472], [-5.482, 3.183, 13.464], [-5.485, -2.581, 13.464], [-11.042, -2.573, 13.469], [-11.042, 3.178, 13.473], [-2.164, 2.636, 13.463], [-2.161, 8.383, 13.464], [-7.746, -3.113, 13.472], [-7.745, 2.648, 13.473], [-0.603, 5.522, 13.475], [-0.61, -0.239, 13.471], [-6.187, -0.25, 13.457], [-6.181, 5.516, 13.467], [-3.907, 4.585, 14.976], [-3.9, -1.175, 14.995], [-9.455, -1.156, 15.0], [-9.458, 4.6, 15.005], [-4.447, 1.71, 14.98], [-4.442, 7.458, 14.97], [-10.024, -4.039, 15.0], [-10.024, 1.721, 15.017], [-2.772, 2.895, 15.438], [-2.769, 8.634, 15.443], [-8.343, -2.864, 15.451], [-8.338, 2.892, 15.454], [-5.582, 0.012, 15.432], [-5.57, 5.774, 15.445], [-0.019, 0.011, 15.448], [-0.009, 5.762, 15.458], [-1.683, 1.158, 15.94], [-1.671, 6.908, 15.951], [-7.252, 6.917, 15.914], [-7.261, 1.156, 15.904], [-1.089, 4.028, 15.915], [-1.096, 9.785, 15.92], [-6.678, -1.72, 15.936], [-6.674, 4.047, 15.949], [-2.682, 5.508, 17.575], [-2.721, -0.286, 17.526], [-8.222, -0.264, 17.517], [-8.225, 5.492, 17.489], [-0.139, 2.603, 17.519], [-0.121, 8.347, 17.519], [-5.664, 8.4, 17.553], [-5.642, 2.609, 17.535], [-3.365, 3.14, 17.448], [-3.359, 8.796, 17.461], [-8.995, -2.633, 17.486], [-8.973, 3.122, 17.489], [-4.994, 0.221, 17.426], [-4.971, 6.021, 17.47], [-10.502, 5.991, 17.481], [-10.516, 0.216, 17.507], [-1.163, 4.15, 18.964], [-1.182, 9.903, 18.914], [-6.787, -1.579, 18.961], [-6.768, 4.193, 18.95], [-1.615, 1.278, 18.953], [-1.565, 7.044, 19.011], [-7.18, 7.049, 18.921], [-7.167, 1.294, 18.911], [-5.497, -0.001, 19.386], [-5.52, 5.766, 19.4], [-11.117, 5.729, 19.37], [-11.067, -0.032, 19.436], [-2.863, 2.868, 19.388], [-2.84, 8.637, 19.417], [-8.415, -2.904, 19.395], [-8.361, 2.868, 19.391], [-4.552, 1.837, 19.638], [-4.554, 7.612, 19.807], [-10.094, -3.99, 19.843], [-9.989, 1.731, 19.858], [-3.828, 4.726, 19.708], [-3.812, -1.054, 19.61], [-9.4, -1.112, 19.931], [-9.472, 4.612, 19.881], [-9.254, 13.191, 22.065], [-8.354, 10.486, 22.001], [-7.665, 7.781, 22.188], [-6.952, 16.645, 22.128], [-12.345, 12.47, 22.123], [-11.713, 9.818, 22.113], [-10.904, 7.181, 22.036], [-10.117, 15.934, 22.043], [-15.175, 11.598, 22.15], [-14.485, 8.917, 22.273], [-13.742, 6.274, 22.102], [-12.988, 3.621, 22.157], [-6.355, 13.946, 22.075], [-16.715, 5.528, 22.259], [-15.969, 2.836, 22.046], [-8.223, 14.944, 24.079], [-7.534, 12.25, 24.12], [-6.716, 9.553, 24.162], [-5.886, 6.861, 24.162], [-11.092, 14.16, 24.121], [-10.391, 11.462, 24.056], [-9.654, 8.81, 24.051], [-8.944, 6.117, 24.099], [-14.14, 13.4, 24.13], [-13.369, 10.72, 24.209], [-12.577, 7.999, 24.161], [-11.809, 5.344, 24.094], [-16.365, 9.907, 24.161], [-15.608, 7.23, 24.188], [-14.848, 4.547, 24.138], [-9.289, 13.199, 26.154], [-8.548, 10.513, 26.154], [-7.806, 7.827, 26.154], [-7.064, 16.652, 26.154], [-12.257, 12.431, 26.154], [-11.515, 9.746, 26.154], [-10.773, 7.06, 26.154], [-10.031, 15.884, 26.154], [-15.225, 11.664, 26.154], [-14.483, 8.978, 26.154], [-13.741, 6.292, 26.154], [-12.999, 3.606, 26.154], [-6.322, 13.966, 26.154], [-16.709, 5.525, 26.154], [-15.967, 2.839, 26.154], [-8.176, 14.925, 28.204], [-7.434, 12.24, 28.204], [-6.692, 9.554, 28.204], [-5.95, 6.868, 28.204], [-11.144, 14.158, 28.204], [-10.402, 11.472, 28.204], [-9.66, 8.786, 28.204], [-8.918, 6.1, 28.204], [-14.112, 13.39, 28.204], [-13.37, 10.705, 28.204], [-12.628, 8.019, 28.204], [-11.886, 5.333, 28.204], [-16.338, 9.937, 28.204], [-15.596, 7.252, 28.204], [-14.854, 4.566, 28.204]]}, "run_times": ["search of a film's placings with PET-MAD (220 atoms): 123 s on 16 vCPUs (AMD EPYC).", "r²SCAN+rVV10 relaxation of a slab (220 atoms): 1,323 s on 60 vCPUs (AMD EPYC).", "r²SCAN+rVV10 relaxation of a slab, 4 runs (60 to 160 atoms): 134 to 696 s each on 16 vCPUs (AMD EPYC, Intel Xeon).", "r²SCAN+rVV10 levels of a slab (220 atoms): 473 s on 60 vCPUs (Intel Xeon)."]}